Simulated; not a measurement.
{"formula": "Ag2HgSnTe2Se2", "space_group": "Fmm2", "property": "a calculation that gave no result", "of": {"calculation": "the electrons' response", "settings": {"functional": "hse06"}}, "method": {"name": "the electrons' response in HSE06, for the crystal as relaxed in r²SCAN+rVV10", "program": "dft"}, "notes": ["The remaining notes are on the crystal's structure and ground state.", "r²SCAN+rVV10 puts Cu's and Ag's filled d levels too high, so such a compound's gap is typically 0.6 to 1.1 eV too narrow, and can close."], "structure": {"cell": {"a": 8.687, "b": 8.952, "c": 12.519}, "sites": [["Ag", "8b", 0.25, 0.25, 0], ["Hg", "4a", 0, 0, 0.2336], ["Sn", "4a", 0, 0, 0.7296], ["Te", "8c", 0, 0.2447, 0.8641], ["Se", "8d", 0.2409, 0, 0.6086]], "relaxed_in": "r²SCAN+rVV10", "starting_structure": "a calculated one from the Open Quantum Materials Database"}, "ground_state": {"method": "r²SCAN+rVV10", "program": "dft", "energy_above_hull_meV_per_atom": 47, "magnetic_order": "none"}, "notes_on_the_results": {"notes": ["The hybrid's run starts from a semilocal one with whole bands filled, and that did not reach self-consistency, as can happen where it has no gap."]}, "run_times": {"this_calculation": ["HSE06 single point (8 atoms, 32 k-points): 31 s on 16 vCPUs (AMD EPYC).", "HSE06 DFPT permittivity and Born charges with their ground state, with its SCF unconverged, 2 runs (8 atoms, 32 k-points): 20 to 43 s each on 16 vCPUs (AMD EPYC).", "Together these used 25 vCPU-minutes."]}}